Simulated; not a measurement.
{"formula": "AgCrS2", "space_group": "R3m", "property": "spontaneous polarisation and its reversal", "method": {"name": "r²SCAN, by the Berry phase along a path from a relaxed non-polar structure, at 0 K", "program": "The DFT code, with our own scripts for that structure, the path, the branch and the barrier", "known_error": "In our tests on 22 ferroelectric phases, the polarisation at 0 K was typically 28% from the one measured at finite temperature and usually too high, by half or more in all five with barriers under 5 meV per atom. At worst it was 6.6 times the measured one in SrBi₂Ta₂O₉ and 3.5 times in Sn₂P₂S₆, or 1.9 and 2.3 times other published values, which we took up only after seeing those misses. No measurement tests the barrier or the field."}, "notes": ["The polarisation is the change from the reference, a non-polar structure halfway to the reversed crystal, on the one branch that the Berry phase follows over 10 points of a path from there to the crystal, which are interpolated and not relaxed. It is the charge that this route carries, and one that moves other atoms, or turns whole molecules, can give another size or the opposite sign.", "The reference was relaxed with its symmetry held, and is given with its own axes, origin and order of sites.", "The ideal field comes from the path's steepest slope of the energy against the polarisation, with the whole crystal turning over at once. Real crystals switch at far lower fields, by moving the walls between domains, if they don't break down first.", "The remaining notes are on the crystal's structure and ground state.", "A real form can lie above another if it is made at high pressure or temperature. DFT can also misrank two forms, as r²SCAN puts rutile above anatase, and hcp Co above bcc.", "r²SCAN can choose the wrong magnetic order, or give one to a crystal that really has none."], "caution": "Some of these results are doubtful; see the notes after them.", "values": {"spontaneous_polarisation_μC_per_cm2": 13.7, "switching_barrier_upper_bound_meV_per_atom": 51.2, "polar_well_depth_upper_bound_meV_per_atom": -14.4, "ideal_switching_field_upper_bound_MV_per_cm": 114, "its_components_along_the_axes_μC_per_cm2": {"c": 13.7}, "quanta_between_branches_μC_per_cm2": {"c": 446}, "shifts_along_the_polarisation_Å": {"Ag": 0.32, "Cr": 0.05, "S1": -0.11, "S2": 0.11}, "reference_band_gap_eV": 1.34, "reference_energy_above_the_crystal_meV_per_atom": -14.4, "reference_structure": {"space_group": "R-3m", "cell": {"a": 3.525, "c": 21.813}, "sites": [["Ag", "3a", 0, 0, 0], ["Cr", "3b", 0, 0, 0.5], ["S", "6c", 0, 0, 0.1083]]}}, "structure": {"cell": {"a": 3.529, "c": 20.385}, "sites": [["Ag", "3a", 0, 0, 0], ["Cr", "3a", 0, 0, 0.1536], ["S", "3a", 0, 0, 0.4207], ["S", "3a", 0, 0, 0.8816]], "relaxed_in": "r²SCAN", "starting_structure": "a measured one from the Crystallography Open Database"}, "ground_state": {"method": "r²SCAN", "program": "dft", "energy_above_hull_meV_per_atom": 13, "magnetic_order": "antiferromagnetic"}, "notes_on_the_results": {"notes": ["The shifts of the crystal's sites run from the reference to the crystal, and are measured from the mean of the S atoms. The largest shift in any direction is 1.07 Å, of Ag.", "Barrier to reversal: at most 51.2 meV per atom, which is the rise out of the reference, since that lies lower. The crystal needs only 36.8 meV per atom, or less, to fall into it, over a hump at 41% of the way. The points between the two are interpolated and not relaxed, and another route could be easier.", "The path has a gap at every point that was calculated.", "The reference lies below the crystal, so the crystal is at best metastable.", "The remaining notes are on the crystal's structure and ground state.", "The crystal lies 13 meV per atom above another structure of this formula, one built by analogy with a form of AuCrS₂, in space group R-3m.", "Without a U, the gap in r²SCAN of a compound with moments on an open d shell can be several times too narrow."]}, "run_times": {"this_property": ["r²SCAN relaxation, 3 runs (8 atoms, spin-polarised): from 22 s (64 k-points, 3 steps) to 2.1 min (288 k-points, 5 steps) on 16 vCPUs, summing to 3.3 min.", "r²SCAN single point with band energies, 3 runs (8 atoms, 288 k-points, spin-polarised): from 22 s (bands at 128 k-points) to 37 s (bands at 55 k-points) on 16 vCPUs (AMD EPYC), summing to 86 s.", "r²SCAN single point with Berry-phase polarisation, 11 runs (8 atoms, 7×7×7 k-mesh, spin-polarised): 35 to 81 s each on 16 vCPUs (AMD EPYC), summing to 11 min.", "r²SCAN single point with Berry-phase polarisation (8 atoms, 7×7×7 k-mesh, spin-polarised): 78 s on 4 vCPUs (AMD EPYC).", "Together these used 4.3 vCPU-hours."]}}